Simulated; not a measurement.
{"formula": "CaMoO4", "space_group": "C2/m", "property": "point defect", "of": {"defect": "O vacancy", "site": ["O", "4i", 0.202, 0, 0.6658]}, "method": {"name": "r²SCAN supercell at one k-point, searched from several starting structures in PBEsol, corrected for its size, and set against HSE06's band edges", "program": "VASP 6.6.1, with our DFT code for the band edges and the permittivity, and pydefect 0.10.1 for the correction", "known_error": "Seven anion vacancies' levels were 0.6 eV from measured ones on average; formation energies were 0.5 eV off for Schottky and Frenkel pairs, nearly all in halides, and a like calculation of neutral oxygen vacancies was 0.8 eV off."}, "notes": ["Charges from +2 to −2 were calculated, in a supercell of 48 atoms whose images lie 9.6 Å apart. There, at one mean-value k-point, away from Γ, VASP relaxed 13 defect structures with PBEsol, and then, with r²SCAN, the best at each charge that the defect held. A relaxation stops, often at its first step in the second functional, once it is predicted to gain under 4 meV more in the first or 8 meV in the second, and that gain is counted. One that runs out of steps may have up to 50 meV left. The size correction (after Kumagai and Oba) uses a static permittivity of 6.6 to 7.0 by axis. Of two sites it is on the one that is lowest at a charge of +2, by 0.61 eV in PBEsol. Its other charges were started only there, and on another site its levels may differ. Of the five sites that O has, only three were calculated.", "The remaining notes are on the crystal's structure and ground state.", "In a wide-gap oxide of Ti, V, Nb, Ta, Mo or W, the gap in r²SCAN is typically 0 to 15% below the measured edge of absorption, by our tests."], "caution": "Some of these results are doubtful; see the notes after them.", "values": {"stable_charges": null, "transition_levels": null, "formation_energy_with_fermi_level_at_valence_band_top_eV": null, "formation_energy_with_fermi_level_in_mid_gap_eV": null}, "structure": {"cell": {"a": 10.997, "b": 10.059, "c": 7.465, "beta": 103.58}, "sites": [["Ca", "4g", 0, 0.1879, 0], ["Ca", "4i", 0.2117, 0, 0.3663], ["Mo", "4h", 0, 0.25, 0.5], ["Mo", "4i", 0.2684, 0, 0.9029], ["O", "4i", 0.1453, 0, 0.0316], ["O", "4i", 0.202, 0, 0.6658], ["O", "8j", 0.0445, 0.1551, 0.3218], ["O", "8j", 0.1272, 0.3491, 0.6037], ["O", "8j", 0.1418, 0.3566, 0.0397]], "relaxed_in": "r²SCAN", "starting_structure": "a guess, made by putting other elements into another crystal's structure, and relaxing or resizing it with learned potentials"}, "ground_state": {"method": "r²SCAN", "program": "our DFT code", "energy_above_hull_meV_per_atom": 70, "magnetic_order": "none"}, "notes_on_the_results": {"notes": ["The band edges are HSE06's, by our DFT code, 5.5 eV apart. Aligned by the mean electrostatic potential, HSE06's valence-band top lies 0.70 eV below r²SCAN's, and its conduction-band bottom 0.41 eV above r²SCAN's, whose gap is 4.41 eV with the supercell's settings. Unless it is said below, a deep level stays put while those edges move, so its depth changes by that edge's shift.", "The defect's levels aren't settled, since at a charge of +1 the whole cell rearranged. Started from the same rearrangement, the perfect supercell gains nothing that matters in PBEsol, so the rearrangement is the defect's own, and reaches too far for this cell.", "The study goes on without counting those runs of the defect, so none of the numbers below is settled. As the Fermi level rises through the gap, the defect's charge goes from +2 to +1, then 0, then −1. (+2/+1) lies 2.99 eV above the valence-band top and 2.53 eV below the conduction-band bottom. (+1/0) lies 3.94 eV above the valence-band top and 1.58 eV below the conduction-band bottom. (0/−1) lies 5.00 eV above the valence-band top and 0.52 eV below the conduction-band bottom.", "At a charge of +2, one O atom nearby moves 2.5 Å, into the empty site (so that the vacancy is then on that atom's site), and then has 1 Mo at 1.73 Å. At a charge of +1, with one unpaired electron and 74% of the atoms' spin on one Mo, one O atom nearby moves 2.5 Å, into the empty site (so that the vacancy is then on that atom's site), and then has 1 Mo at 1.74 Å. At a charge of 0, one O atom nearby moves 2.8 Å, into the empty site (so that the vacancy is then on that atom's site), and then has 1 Mo at 1.76 Å and 1 Ca at 2.26 Å. At a charge of −1, with one unpaired electron and 82% of the atoms' spin on one Mo, its nearest Mo (at first 1.75 Å away) moves about 0.05 Å outwards.", "Formation energy, not settled: 0.91 eV with the Fermi level in mid-gap (−4.61 eV at the valence-band top and 1.80 eV at the conduction-band bottom), under the conditions of growth that favour the defect most, with a chemical potential, counted from the element at 0 K, of −2.97 eV for O, in equilibrium with solid CaMo₅O₈ and solid Ca₈Mo₇O₂₀ from the Materials Project. Under the conditions that favour it least, it costs 1.87 eV more. Where the energy is below zero, the defect would form until it had moved the Fermi level.", "At a charge of +1 the defect can capture a hole from the valence-band top, which frees 2.99 eV. Its luminescence isn't settled, since its levels aren't, so these numbers are only for information. The atoms then move, by 5.2 amu^½ Å in mass-weighted distance, and give 1.46 eV to phonons, so the emission peaks at 1.53 eV. Of that relaxation, 0.41 eV is the correction for the cell's size, mostly for the ions' polarisation beyond it. The motion and its forces are only those within the cell. By the forces that set off that motion, the phonons' mean energy is 61 meV, and so the Huang–Rhys factor is 24. That makes the band 0.70 eV wide at half its height in the cold, and 0.77 eV at 300 K. The two states' parabolas cross 0.40 eV up, which is the classical barrier to capture without light. Any error in HSE06's gap passes into these energies.", "At a charge of +1 at least one starting structure didn't settle, or rearranged the whole cell, and is left out. It didn't settle on every site, so a lower one may have been missed.", "These further numbers aren't settled. Another state at a charge of +1 isn't counted, since the whole cell rearranged. If it is counted, then by r²SCAN's own states, at +2, +1, 0, −1 and −2, (+2/+1) lies 2.62 eV above the valence-band top, and (+1/0) lies 1.21 eV below the conduction-band bottom. The formation energy in mid-gap is then 0.77 eV, under the conditions of growth that favour the defect most.", "At a charge of +2, +1 and 0 the vacancy has moved from the site that is named to a neighbouring one, which may be of another kind. Only the nearest neighbours are listed, so longer bonds may be left out.", "The remaining notes are on the crystal's structure and ground state.", "The crystal lies 70 meV per atom above another structure of this formula, a measured one (COD 1570754) in space group I4_1/a."]}, "run_times": {"this_property": ["Our DFT code, r²SCAN single point (24 atoms, 24 k-points): 16 s on 4 vCPUs (AMD EPYC).", "Our DFT code, HSE06 single point with band energies (24 atoms, 18 k-points, bands at 2 k-points): 70 s on 16 vCPUs (AMD EPYC).", "Our DFT code, r²SCAN single point with band energies (24 atoms, 50 k-points, bands at 4 k-points): 6 s on 16 vCPUs (AMD EPYC).", "Our DFT code, r²SCAN DFPT Γ-point phonons, permittivity and Born charges with their ground state (24 atoms, 24 k-points, further k-points of its own for the field's response): 51 s on 16 vCPUs (AMD EPYC).", "pydefect, finite-size charge corrections, 18 runs: 2 to 3 s each on 4 vCPUs (AMD EPYC), summing to 40 s.", "Its runs, timed or not, include those on the perfect crystal, and any on an element, but not those behind its hull of competing phases."]}}